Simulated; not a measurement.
{"formula": "YNi2Ge2", "space_group": "P4/nmm", "property": "plasma frequency and Fermi velocity", "method": {"name": "r²SCAN", "program": "The DFT code and BoltzTraP2 26.3.1", "known_error": "In our tests on 28 metals, its plasma frequencies missed the measured ones by 13% in the median and were mostly too high, most of all in the magnets Fe and FeSn, at 1.7 and 2.6 times the measured."}, "notes": ["BoltzTraP2 interpolated the bands from 840 irreducible k-points. The sums over the Fermi surface are at 300 K, without spin–orbit coupling. The plasma frequency is Drude's, unscreened. All electrons are taken to have one mean free path λ, which isn't calculated. Correlations that make electrons heavier are left out."], "caution": "The crystal's structure or ground state is in some doubt; see the notes after the results.", "structure": {"origin_choice": 2, "cell": {"a": 4.047, "c": 9.609}, "sites": [["Y", "2c", 0.25, 0.25, 0.2484], ["Ni", "2a", 0.75, 0.25, 0], ["Ni", "2c", 0.25, 0.25, 0.6261], ["Ge", "2b", 0.75, 0.25, 0.5], ["Ge", "2c", 0.25, 0.25, 0.8699]], "relaxed_in": "r²SCAN", "starting_structure": "a calculated one from the Alexandria database"}, "values": {"plasma_frequency_eV": 4.73, "rms_fermi_velocity_1e5_m_per_s": 5.03, "resistivity_times_mean_free_path_1e-16_ohm_m2": 11.6, "lowest_plasma_frequency_eV": 3.75, "highest_plasma_frequency_eV": 5.15, "resistivity_times_mean_free_path_along_best_axis_1e-16_ohm_m2": 9.74, "resistivity_times_mean_free_path_along_worst_axis_1e-16_ohm_m2": 19.0}, "ground_state": {"method": "r²SCAN", "program": "dft", "energy_above_hull_meV_per_atom": 6, "magnetic_order": "none"}, "notes_on_the_results": {"notes": ["The plasma frequency is 5.15 eV in the ab plane and 3.75 along c, with a root mean square of 4.73. On their own k-mesh, these sums have 0.53 states per eV and atom at the Fermi level.", "The resistivity times λ is 9.74 × 10⁻¹⁶ Ω m² in the ab plane and 19.0 along c, with a harmonic mean of 11.6.", "The remaining notes are on the crystal's structure and ground state.", "The crystal lies 6 meV per atom above another structure of this formula, one from the Materials Project in space group I4/mmm."]}, "run_times": {"this_property": ["r²SCAN single point with band energies (10 atoms, 294 k-points, bands at 60 k-points): 14 s on 4 vCPUs (AMD EPYC).", "r²SCAN single point with band energies, 6 runs (10 atoms, 294 k-points): from 9 s (bands at 135 k-points) to 22 s (bands at 320 k-points) on 16 vCPUs (AMD EPYC), summing to 89 s.", "BoltzTraP2, band interpolation and Boltzmann transport, 4 runs (10 atoms, 7 bands): from 4 s (60 irreducible k-points) to 10 s (840 irreducible k-points) on 4 vCPUs (AMD EPYC), summing to 26 s.", "Together these used 26 vCPU-minutes."]}}